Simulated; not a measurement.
{"formula": "Ba3Cr2S6", "space_group": "R-3c", "property": "orbital make-up of the electronic states", "method": {"name": "r²SCAN, with Löwdin's projections of the states", "program": "our DFT code", "known_error": "In our tests on 61 crystals, our DFT code and VASP agreed within 0.05 eV on a centre and 1 point on a share nine times in ten, but another choice of orbitals often changes a share by 10 to 60% of itself, and typically moves a centre by 0.1 eV, or by 0.3 for an early metal's d and 0.7 for a metal's p."}, "notes": ["Our DFT code projects the states on free atoms' orbitals, made orthogonal by Löwdin's method, and our own script averages over energy, so counts and shares are approximate.", "A shell's centre is the mean energy of the middle 80% of its filled states, over all its element's atoms, and its marks are the means around their 10% and 90% points. Its count includes its share of the bonds, so a formally empty shell has one too.", "Energies are from the valence-band top, and states are counted down to −17 eV. A shell may have gaps between its marks, so its centre is a mean and needn't be a level. Weight in a distant band can pull a mark far out, and the centre too.", "The shares of the highest filled and the lowest empty state are means over any states that are degenerate with them. Those within 0.3 eV can differ, since a flatter band nearby can outweigh that state.", "The rest of the states lies in shells that aren't named, such as most elements' outer s, or in no orbital, as between the atoms. Most metals' empty p shells aren't projected on, so their neighbours' counts and shares take in part of that weight.", "The empty d shell of Ba is projected on for the shares, and not for the counts.", "The d shell of Ba is wide enough to take in part of the neighbours' states, so its weight in the filled states can be too high.", "These states are calculated without spin–orbit coupling, which would split Ba 5p.", "The remaining notes are on the crystal's structure and ground state.", "The measured crystal that matches it was made under high pressure, and may be only metastable at normal pressure.", "r²SCAN can choose the wrong magnetic order, or give one to a crystal that really has none."], "caution": "The crystal's structure or ground state is in some doubt; see the notes after the results.", "values": {"filled_shells": {"Ba 5p": {"electrons_per_atom": 6.0, "centre_eV": -12.54, "lower_mark_eV": -13.4, "upper_mark_eV": -11.4}, "Cr 3d": {"electrons_per_atom": 4.7, "centre_eV": -2.06, "lower_mark_eV": -4.8, "upper_mark_eV": -0.6}, "S 3p": {"electrons_per_atom": 5.1, "centre_eV": -2.36, "lower_mark_eV": -4.0, "upper_mark_eV": -0.7}}, "shares_within_0.3_eV_of_the_valence_band_top_percent": {"S 3p": 62, "Cr 3d": 31, "Ba 5d": 3, "the rest": 4}, "shares_within_0.3_eV_of_the_conduction_band_bottom_percent": {"Cr 3d": 55, "S 3p": 29, "Ba 5d": 8, "the rest": 8}, "shares_of_the_highest_filled_state_percent": {"S 3p": 71, "Cr 3d": 23, "Ba 5d": 3, "the rest": 3}, "shares_of_the_lowest_empty_state_percent": {"Cr 3d": 56, "S 3p": 24, "Ba 5d": 11, "the rest": 9}}, "structure": {"cell": {"a": 11.906, "c": 12.814}, "sites": [["Ba", "18e", 0.385, 0, 0.25], ["Cr", "6a", 0, 0, 0.25], ["Cr", "6b", 0, 0, 0], ["S", "36f", 0.0317, 0.1707, 0.3784]], "relaxed_in": "r²SCAN", "starting_structure": "a measured one from the Crystallography Open Database"}, "ground_state": {"method": "r²SCAN", "program": "our DFT code", "energy_above_hull_meV_per_atom": 26, "magnetic_order": "ferrimagnetic"}, "notes_on_the_results": {"notes": ["The highest energy at which Ba 5p holds most of the states is −12.13 eV, with no empty range between that and the next filled states.", "The remaining notes are on the crystal's structure and ground state.", "Without a U, the gap in r²SCAN of a compound with moments on an open d shell can be several times too narrow."]}, "run_times": {"this_property": ["Our DFT code, r²SCAN single point with density of states, 2 runs (22 atoms, 3×3×3 k-mesh, 7×7×7 k-mesh for the density of states, spin-polarised): 34 to 36 s each on 16 vCPUs (AMD EPYC).", "Of these, the runs added for the analysis of the shells used 9.6 vCPU-minutes.", "Of these, the runs added for the analysis of the band edges used 9.1 vCPU-minutes."]}}